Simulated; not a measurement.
{"formula": "NiMn2(PO4)3", "space_group": "C2", "property": "relaxed structure and formation energy", "method": {"name": "r²SCAN+U (U = 2.4 eV on Ni and 1.7 eV on Mn)", "program": "dft", "known_error": "On oxides and halides with a U in our tests, it missed measured formation enthalpies by 0.03 eV per atom and volumes by 1% on average. Its competing phases and elements may have used any of our builds. Put on one zero, their energies agreed within 0.13 meV per atom in nine of ten, but about one magnetic run in fifty ended in another state."}, "notes": ["A learned potential took the relaxation's first steps, and DFT finished it. No distortion of lower symmetry was looked for, except any that an order of spins or orbitals brings, so the crystal may be unstable against one.", "The hull is built from a list of measured and predicted phases of these elements, in the same method. Most of those were relaxed by a learned potential and then loosely by DFT, which in a few left the potential's cell as it was.", "The energies of the metals with a U, and of O₂, F₂ and Cl₂, each have a shift that is fitted to measured formation enthalpies.", "A label such as Mn1 counts that element's sites, in the structure's order.", "The formation energy is relative to Ni's fitted energy, Mn's fitted energy, black P (measured enthalpies usually start from red P or else from white P, which lies higher) and O₂'s fitted energy.", "In our tests on oxides, the gap in r²SCAN with a U missed measured ones by 0.5 eV on average, and was about as often too wide as too narrow.", "r²SCAN+U can choose the wrong magnetic order, or give one to a crystal that really has none.", "With a U, an order of the d orbitals can distort a crystal far more than it really does."], "caution": "Some of these results are doubtful; see the notes after them.", "structure": {"cell": {"a": 14.202, "b": 8.482, "c": 8.458, "beta": 125}, "sites": [["Ni", "4c", 0.2488, 0, 0.2458], ["Mn", "4c", 0.1076, 0.5008, 0.8903], ["Mn", "4c", 0.1107, 0.001, 0.3957], ["P", "2a", 0, 0.7881, 0], ["P", "2b", 0, 0.7025, 0.5], ["P", "4c", 0.1465, 0.1485, 0.7941], ["P", "4c", 0.1474, 0.3555, 0.2848], ["O", "4c", 0.031, 0.3955, 0.2452], ["O", "4c", 0.0339, 0.0946, 0.7577], ["O", "4c", 0.0546, 0.687, 0.9228], ["O", "4c", 0.0673, 0.7958, 0.4461], ["O", "4c", 0.0912, 0.5899, 0.6659], ["O", "4c", 0.0971, 0.8919, 0.1592], ["O", "4c", 0.1598, 0.416, 0.1284], ["O", "4c", 0.1618, 0.1089, 0.6377], ["O", "4c", 0.1663, 0.3306, 0.8196], ["O", "4c", 0.1689, 0.1777, 0.2982], ["O", "4c", 0.2339, 0.4341, 0.4847], ["O", "4c", 0.238, 0.0749, 0.996]], "relaxed_in": "r²SCAN+U (U = 2.4 eV on Ni and 1.7 eV on Mn)", "before_relaxation": {"source": "a calculated one from the Materials Project", "space_group": "R-3c", "cell": {"a": 8.554, "c": 20.531}, "sites": [["Ni", "6b", 0, 0, 0], ["Mn", "12c", 0, 0, 0.142], ["P", "18e", 0.2927, 0, 0.25], ["O", "36f", 0.0014, 0.1976, 0.3125], ["O", "36f", 0.0178, 0.1817, 0.9249]]}}, "values": {"formation_energy_eV_per_atom": -2.161, "energy_above_hull_meV_per_atom": 41, "band_gap_eV": 0.86, "gap_is_direct": false, "least_direct_gap_eV": 1.0, "density_g_per_cm3": 3.61, "volume_Å3_per_atom": 11.59, "magnetic_order": "antiferromagnetic", "kind_of_order_is_decided_in_this_method": true, "net_moment_μB_per_formula_unit": 0.0, "dimensions_of_bonding": 3, "is_polar": true, "nearest_neighbours_Å": {"P–O": 1.5, "Mn–O": 1.84, "Ni–O": 2.05}, "neighbours": {"Ni": "6 O at 2.05 to 2.22 Å", "Mn1": "6 O (2 at 1.84, 1 at 1.85 and 3 at 1.93 Å) [MnO₆ octahedron, angles 80 to 97°]", "Mn2": "6 O at 1.86 to 2.11 Å [MnO₆ octahedron, uneven bonds, angles 77 to 100°]", "P1, P2, P3 and P4": "4 O at 1.50 to 1.57 Å", "O1, O2, O3, O4, O7 and O8": "1 P at 1.50 to 1.53 Å and 1 Mn at 1.84 to 1.97 Å (P–O–Mn 150 to 155°)", "O5, O6, O9, O10, O11 and O12": "1 P at 1.53 to 1.57 Å, 1 Mn at 1.91 to 2.11 Å and 1 Ni at 2.05 to 2.22 Å"}, "shortest_distances_of_other_pairs_Å": {"Ni–Mn": 2.86}, "lowest_mixture_of_other_formulas": [{"formula": "MnPO4", "space_group": "P2_1/c", "share_of_atoms": 0.667, "formation_energy_eV_per_atom": -2.34, "structure_is_by_analogy": true}, {"formula": "Ni2P2O7", "space_group": "P2_1/c", "share_of_atoms": 0.306, "formation_energy_eV_per_atom": -2.1, "structure_is_from": "the Materials Project"}, {"formula": "O2", "share_of_atoms": 0.028}], "energy_above_that_mixture_meV_per_atom": 41}, "notes_on_the_results": {"notes": ["In a separate calculation of its elastic constants at 0 K, a strain lowered the structure's energy, so it came out mechanically unstable. These values are for it undistorted.", "The crystal's relaxation began in space group R-3c with 36 atoms in the primitive cell, and didn't keep that symmetry.", "Through its 6 O, Ni shares faces with 2 Mn, and corners with 6 P. Through its 6 O, each Mn shares a face with 1 Ni, and corners with 6 P. Through its 4 O, each P shares corners with 2 Ni and 4 Mn.", "No other structure of this formula was found to lie lower.", "Occupations of the d shells' natural orbitals, out of 1 for each spin, with U = 1.7 eV on Mn and 2.4 eV on Ni: Ni, majority 1.00 × 4, 0.99 and minority 1.00 × 2, 0.99, 0.12, 0.10; Mn1, majority 0.99 × 3, 0.47, 0.45 and minority 0.29 × 2, 0.15 × 2, 0.11; Mn2, majority 1.00, 0.99 × 2, 0.97, 0.39 and minority 0.22, 0.15, 0.08, 0.07, 0.05.", "The electrons with a U may settle in several states, and this is the lowest that a search found in this cell. The orbitals with a U have less symmetry than the starting structure, and the atoms were free to follow.", "The band gap is indirect, from the zone-boundary point k = (1, 0, −0.5) to Γ. The least direct gap lies at a point near k = (0, 0.4, 0). Here k is in the reciprocal axes of the conventional cell."]}, "run_times": {"relaxation_and_ground_state": ["The learned potential PET-OMat, first guess at the structure, which DFT may not use (36 atoms): 13 s on 4 vCPUs (AMD EPYC).", "r²SCAN+U single point, 6 runs (36 atoms, 3×3×3 k-mesh, spin-polarised): 32 s to 2.2 min each on 4 vCPUs, summing to 8.7 min.", "r²SCAN+U single point, 90 runs (spin-polarised): from 9 s (36 atoms, 24 k-points) to 4.0 min (36 atoms, 6×6×6 k-mesh) on 16 vCPUs (AMD EPYC), summing to 82 min.", "r²SCAN+U search for the lowest filling of the orbitals, 4 runs (36 atoms, spin-polarised, light settings): from 71 s to 14 min (both of those: 9 k-points) on 4 vCPUs (AMD EPYC), summing to 25 min.", "r²SCAN+U relaxation, 8 runs (spin-polarised): from 62 s (36 atoms, 48 k-points, 7 steps) to 5.8 min (36 atoms, 105 k-points, 12 steps) on 16 vCPUs (AMD EPYC), summing to 20 min.", "r²SCAN+U single point with band energies, 3 runs (36 atoms, 6×6×6 k-mesh, spin-polarised): from 3.0 min (bands at 15 k-points) to 4.8 min (bands at 184 k-points) on 16 vCPUs (AMD EPYC), summing to 12 min.", "Together these used 33 vCPU-hours."]}}